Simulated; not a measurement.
{"formula": "Ba2VF6", "space_group": "P2_1/c", "property": "a calculation that gave no result", "of": {"calculation": "magnetocrystalline anisotropy", "settings": {"functional": "r2SCAN", "self-consistent": false}}, "method": {"name": "magnetocrystalline anisotropy, for the crystal as relaxed in r²SCAN+U (U = 1 eV on V)", "program": "dft"}, "notes": ["The remaining notes are on the crystal's structure and ground state.", "In our tests on five chlorides and bromides, the gap in r²SCAN with a U was up to 1.5 eV too narrow. We have tested no fluoride, whose gap may be several eV too narrow.", "r²SCAN+U can choose the wrong magnetic order, or give one to a crystal that really has none."], "caution": "The crystal's structure or ground state is in some doubt; see the notes after the results.", "structure": {"cell": {"a": 5.43, "b": 7.008, "c": 9.361, "beta": 120.17}, "sites": [["Ba", "4e", 0.2866, 0.0984, 0.7338], ["V", "2a", 0, 0, 0], ["F", "4e", 0.1573, 0.0388, 0.249], ["F", "4e", 0.1889, 0.7289, 0.0596], ["F", "4e", 0.36, 0.1458, 0.0408]], "relaxed_in": "r²SCAN+U (U = 1 eV on V)", "starting_structure": "a calculated one from the Alexandria database"}, "ground_state": {"method": "r²SCAN+U", "program": "dft", "energy_above_hull_meV_per_atom": 37, "magnetic_order": "ferromagnetic", "kind_of_order_is_decided_in_this_method": false}, "notes_on_the_results": {"notes": ["The anisotropy is not settled, since second variation comes out unstable, and self-consistent runs alone aren't made for an order of so low a symmetry. The finest k-mesh has 36 points, with a smearing of 0.05 eV. An unstable response may be the method's fault, or the calculated collinear order may be no minimum.", "The remaining notes are on the crystal's structure and ground state.", "The magnetic order is undecided, since the lowest states are too close to rank with confidence.", "The gap depends on the order: in r²SCAN+U and on the same k-points, another state, with opposed spins and no net moment, has a gap that is 0.09 eV wider."]}, "run_times": {"this_calculation": ["r²SCAN single point with force-theorem magnetic anisotropy, stopped by an error, 3 runs (18 atoms, 36 k-points, spin-polarised): 30 to 51 s each on 16 vCPUs (AMD EPYC), summing to 1.9 min.", "r²SCAN single point (18 atoms, 36 k-points, spin-polarised): 46 s on 4 vCPUs (AMD EPYC).", "pymatgen, Ewald sums of magnetic dipoles: 1 s on 4 vCPUs (AMD EPYC).", "Together these used 33 vCPU-minutes."]}}